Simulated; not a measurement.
{"formula": "CaYPdZn", "space_group": "Amm2", "property": "plasma frequency and Fermi velocity", "method": {"name": "r²SCAN", "program": "The DFT code and BoltzTraP2 26.3.1", "known_error": "In our tests on 28 metals, its plasma frequencies missed the measured ones by 13% in the median and were mostly too high, most of all in the magnets Fe and FeSn, at 1.7 and 2.6 times the measured."}, "notes": ["BoltzTraP2 interpolated the bands from 342 irreducible k-points. The sums over the Fermi surface are at 300 K, without spin–orbit coupling. The plasma frequency is Drude's, unscreened. All electrons are taken to have one mean free path λ, which isn't calculated. Correlations that make electrons heavier are left out."], "structure": {"cell": {"a": 4.268, "b": 3.933, "c": 11.28}, "sites": [["Ca", "2a", 0, 0, 0], ["Y", "2b", 0.5, 0, 0.2855], ["Pd", "2a", 0, 0, 0.7203], ["Zn", "2b", 0.5, 0, 0.5774]], "relaxed_in": "r²SCAN", "starting_structure": "a calculated one from the Alexandria database"}, "values": {"plasma_frequency_eV": 3.77, "rms_fermi_velocity_1e5_m_per_s": 4.52, "resistivity_times_mean_free_path_1e-16_ohm_m2": 16.5, "lowest_plasma_frequency_eV": 3.59, "highest_plasma_frequency_eV": 3.91, "resistivity_times_mean_free_path_along_best_axis_1e-16_ohm_m2": 15.4, "resistivity_times_mean_free_path_along_worst_axis_1e-16_ohm_m2": 18.9}, "ground_state": {"method": "r²SCAN", "program": "dft", "energy_above_hull_meV_per_atom": 48, "magnetic_order": "none"}, "notes_on_the_results": {"notes": ["The plasma frequency is 3.91 eV along a, 3.80 along c and 3.59 along b, with a root mean square of 3.77. On their own k-mesh, these sums have 0.63 states per eV and atom at the Fermi level.", "The resistivity times λ is 15.4 × 10⁻¹⁶ Ω m² along a, 15.5 along c and 18.9 along b, with a harmonic mean of 16.5."]}, "run_times": {"this_property": ["r²SCAN single point with band energies, 3 runs (4 atoms, 480 k-points): from 17 s (bands at 342 k-points) to 26 s (bands at 320 k-points) on 4 vCPUs (AMD EPYC), summing to 61 s.", "BoltzTraP2, band interpolation and Boltzmann transport, 2 runs (4 atoms, 4 bands): 4 s (136 irreducible k-points) and 5 s (342 irreducible k-points) on 4 vCPUs (AMD EPYC).", "Together these used 4.7 vCPU-minutes."]}}